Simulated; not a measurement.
{"formula": "Sr2CeS4", "space_group": "Pbam", "property": "band gap under pressure", "method": {"name": "r²SCAN+rVV10, from cells of slightly less and more volume with the shape and atoms relaxed, at 0 K", "program": "dft", "known_error": "In our tests of r²SCAN on nine mostly stiff crystals without moments, the gap's dE/d ln V was on average 1.0 eV from the measured one and its dE/dP 7 meV per GPa, though a soft crystal's error per GPa can be many times that."}, "notes": ["The remaining notes are on the crystal's structure and ground state.", "r²SCAN leaves the 4f electron of trivalent Ce at the Fermi level, which can make an insulator a metal. A partly filled 4f shell has several states in r²SCAN, and a calculation can end in one that is up to 0.1 eV per atom above the lowest.", "The gap in r²SCAN+rVV10 is typically 20 to 30% too narrow, by our tests."], "caution": "Some of these results are doubtful; see the notes after them.", "values": {"gap_slope_with_pressure_meV_per_GPa": 16.0, "gap_slope_with_log_volume_eV": -0.85, "least_direct_gap_slope_with_log_volume_eV": -0.88, "hydrostatic_bulk_modulus_GPa": 52.9}, "structure": {"cell": {"a": 7.352, "b": 11.97, "c": 4.243}, "sites": [["Sr", "4g", 0.0842, 0.3166, 0], ["Ce", "2b", 0, 0, 0.5], ["S", "4g", 0.2316, 0.0482, 0], ["S", "4h", 0.1358, 0.7937, 0.5]], "relaxed_in": "r²SCAN+rVV10", "starting_structure": "a calculated one from the Alexandria database"}, "ground_state": {"method": "r²SCAN+rVV10", "program": "dft", "energy_above_hull_meV_per_atom": 22, "band_gap_eV": 1.36, "magnetic_order": "none"}, "notes_on_the_results": {"notes": ["With 2% less and more volume (steps of 0.02 in ln V), and the shape and atoms relaxed, the pressure changes by +1.10 and −1.02 GPa, which is a bulk modulus of 52.9 GPa. Each 1% of volume changes a by 0.27%, b by 0.52% and c by 0.21%.", "The r²SCAN+rVV10 gap changes by +16 meV when squeezed and by −17 meV when stretched, so dE/d ln V is −0.85 eV and dE/dP is 16.0 meV per GPa.", "The least direct gap changes by +17 meV when squeezed and by −18 meV when stretched, so its dE/d ln V is −0.88 eV and its dE/dP is 16.6 meV per GPa.", "A slope of under 1 eV in the volume is within the method's error, so even its sign is unsure.", "The remaining notes are on the crystal's structure and ground state.", "Its Ce comes out tetravalent, with no moment, which is doubtful in a compound without N, O, F or Cl: in our tests Ce was trivalent in all 30 such compounds that had a gap and a measured structure, though most of their formulas ask for that. So the real crystal, if it exists, may have moments on Ce, and then a narrower gap or none, whatever the method's usual error."]}, "run_times": {"this_property": ["r²SCAN+rVV10 relaxation in a fixed cell, 6 runs (14 atoms, 120 k-points): from 12 s (1 step) to 23 s (4 steps) on 16 vCPUs (Intel Xeon), summing to 1.8 min.", "r²SCAN+rVV10 single point with band energies, 3 runs (14 atoms, bands at 42 k-points): from 9 s (30 k-points) to 12 s (24 k-points) on 16 vCPUs (Intel Xeon), summing to 31 s.", "Together these used 37 vCPU-minutes."]}}